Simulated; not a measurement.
{"formula": "Lu(SeO3)F", "space_group": "P2_1/m", "property": "point defect", "of": {"defect": "F on O's site", "site": ["O", "2e", 0.0809, 0.25, 0.4732]}, "method": {"name": "DD-RSH-CAM supercell at one k-point, with the atoms held where r²SCAN left them after a search in PBEsol, and corrected for its size", "program": "VASP 6.6.1, with our DFT code for the band gap and the permittivities, and pydefect 0.10.1 for the correction"}, "notes": ["Charges from +1 to −1 were calculated, in a supercell of 48 atoms whose images lie 9.5 Å apart. There, at one mean-value k-point, away from Γ, VASP relaxed twelve defect structures with PBEsol, and then, with r²SCAN, the best at each charge that the defect held. A relaxation stops, often at its first step in the second functional, once it is predicted to gain under 4 meV more in the first or 8 meV in the second, and that gain is counted. One that runs out of steps may have up to 50 meV left. The size correction (after Kumagai and Oba) uses a static permittivity of 4.9 to 10.1 by axis. Of two sites it is on the one that is lowest at a charge of +1, by 0.12 eV in PBEsol. Its other charges were started only there, and on another site its levels may differ.", "Only the nearest neighbours are listed, so longer bonds may be left out.", "In our tests on nine oxides of Zn, Cd or main-group metals, DD-RSH-CAM's gap was always wider than the measured one, by 0.7 eV on average. So this gap may be too wide, and levels may lie nearer one edge or both than is given.", "The remaining notes are on the crystal's structure and ground state.", "The gap in r²SCAN is typically 20 to 30% too narrow, by our tests."], "caution": "Some of these results are doubtful; see the notes after them.", "values": {"host_band_gap_eV": 7.49, "stable_charges": [1, 0, -1], "transition_levels": [{"charges": "+1/0", "above_valence_band_eV": 3.54, "below_conduction_band_eV": 3.94}, {"charges": "0/-1", "above_valence_band_eV": 4.67, "below_conduction_band_eV": 2.81}]}, "structure": {"cell": {"a": 4.304, "b": 6.89, "c": 6.485, "beta": 95.08}, "sites": [["Lu", "2e", 0.0382, 0.25, 0.129], ["Se", "2e", 0.8181, 0.25, 0.6472], ["O", "2e", 0.0809, 0.25, 0.4732], ["O", "4f", 0.0499, 0.5725, 0.1796], ["F", "2e", 0.5372, 0.25, 0.1368]], "relaxed_in": "r²SCAN", "starting_structure": "a calculated one from the Materials Project"}, "ground_state": {"method": "r²SCAN", "program": "our DFT code", "energy_above_hull_meV_per_atom": 2, "magnetic_order": "none"}, "notes_on_the_results": {"notes": ["VASP then ran DD-RSH-CAM on three of the defect's structures and on the perfect cell, with the atoms held. Those are the states that were stable in r²SCAN or might become so, and the hybrid hasn't tested any other charge. The valence-band top is the perfect cell's highest level, moved by r²SCAN's step from its k-point to the true top, and the gap of 7.5 eV is DD-RSH-CAM's by our DFT code. DD-RSH-CAM's share of exact exchange falls from 100% at short range to 34% at long range, which is the inverse of the crystal's electronic permittivity, and is half way between at 0.4 Å.", "As the Fermi level rises through the gap, the defect's charge goes from +1 to 0, then −1. (+1/0) lies 3.54 eV above the valence-band top and 3.94 eV below the conduction-band bottom. (0/−1) lies 4.67 eV above the valence-band top and 2.81 eV below the conduction-band bottom.", "Counting from the valence-band top, the study from r²SCAN's energies, in HSE06's gap of 5.4 eV, has (+1/0) at 2.24 eV; (0/−1) at 3.26 eV. That puts (+1/0) 3.17 eV and (0/−1) 2.15 eV below HSE06's conduction-band bottom.", "At a charge of +1, it has 1 Se at 1.88 Å and 1 Lu at 2.32 Å, where O had 1 Se at 1.67 Å and 1 Lu at 2.22 Å. At a charge of 0, with one unpaired electron and 65% of the atoms' spin on one Se, it has 1 Lu at 2.08 Å and 1 Se at 2.53 Å, where O had 1 Se at 1.67 Å and 1 Lu at 2.22 Å, and lies 0.4 Å off the site. At a charge of −1, it has 1 Lu at 2.09 Å, where O had 1 Se at 1.67 Å and 1 Lu at 2.22 Å (of which 1 Se is now 3.24 Å away), and lies 1.2 Å off the site.", "At a charge of +1, DD-RSH-CAM leaves a force of 1.4 eV/Å, net of any in the perfect cell, on an atom, so that state might gain up to some tenths of an eV by relaxing.", "Another form of this crystal is 1 meV per atom lower, so this one may be unstable to a distortion that this supercell can't hold."], "on_the_method": {"known_error": "This sort of defect wasn't checked systematically, but donors' levels deeper than 0.1 eV were 0.4 eV from measured ones on average, and anion vacancies' 0.2 eV."}}, "run_times": {"this_property": ["Our DFT code, r²SCAN DFPT permittivity and Born charges with their ground state (12 atoms, 48 k-points, further k-points of its own for the field's response): 8 s on 16 vCPUs (AMD EPYC).", "Our DFT code, RPA@r²SCAN dielectric matrix at one q-point with its ground state (12 atoms, 4 k-points, 799 empty bands, 150 eV screening cutoff): 28 s on 16 vCPUs (Intel Xeon).", "Our DFT code, DD-RSH-CAM single point (12 atoms, 36 k-points): 79 s on 16 vCPUs (Intel Xeon).", "Our DFT code, DD-RSH-CAM's screened stand-in single point with band energies (12 atoms, 36 k-points, bands at 2 k-points): 88 s on 16 vCPUs (Intel Xeon).", "Our DFT code, r²SCAN single point (12 atoms, 48 k-points): 7 s on 4 vCPUs (AMD EPYC).", "Our DFT code, HSE06 single point with band energies (12 atoms, 36 k-points, bands at 2 k-points): 46 s on 16 vCPUs (Intel Xeon).", "Our DFT code, r²SCAN single point with band energies (12 atoms, 112 k-points, bands at 4 k-points): 7 s on 4 vCPUs (AMD EPYC).", "Our DFT code, r²SCAN DFPT Γ-point phonons, permittivity and Born charges with their ground state (12 atoms, 48 k-points, further k-points of its own for the field's response): 30 s on 16 vCPUs (AMD EPYC).", "pydefect, finite-size charge corrections, 13 runs: 2 to 3 s each on 4 vCPUs, summing to 31 s.", "Its runs, timed or not, include those on the perfect crystal, and the semilocal search for the defect's structures."]}}